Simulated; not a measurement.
{"guest": "B", "face": "CoSi₂(110)", "about": "B on the face and between the atoms under it. That bears on whether it gathers at the face of a growing film of CoSi2, or is buried in it. The face was cut from the crystal with a = 5.35 Å, with Co and Si outermost.", "coverage": "1 B atom in the cell, or 1.2 on each nm²", "method": "Plane-wave PAW DFT in VASP 6.6.1, with its usual datasets at 450 eV. rev-vdW-DF2 made the structures, from the proposals of the learned potential PET-MAD. RPBE, BEEF-vdW and r²SCAN+rVV10 are single points on those, with all lengths scaled to each one's own lattice. The face is an ideal one, in a small cell with no other defect, and energies are electronic unless they say otherwise. The slab is Co24Si48, 9.5 Å thick with its lowest 24 atoms held, in a cell of 0.81 nm² by 23 Å. Its k-mesh is 2×2 shifted for structures and 4×4 shifted for energies, which are extrapolated from a Gaussian smearing of 0.2 eV, and have a dipole correction. The slab's runs have no spin, and each state was tested for a magnet from one start in rev-vdW-DF2. Against rev-vdW-DF2's, lengths are +0.7% in RPBE, +0.2% in BEEF-vdW, -0.7% in r²SCAN+rVV10. A depth is measured from the surface that a ball of radius 4 Å traces as it rolls over the film's nuclei. An atom is on the face where that is negative, shallow down to 2.15 Å, and deep from there to 4.3 Å.", "search": "PET-MAD relaxed 151 starts of the atom, on the face and under it, and found 11 minima that leave the other atoms on their sites. DFT relaxed the lowest few of each zone, and also started in up to three shallow holes where PET-MAD has no minimum. A zone's state is the lowest that ended there. Any structure in which whole planes of the film had slid was set aside, even if lower, since these values are for the unfaulted film. PET-MAD then tried 96 bands between near minima, and 48 pushes of the atom. A top is the highest saddle that DFT converged on the lowest route that was found between two states, and was followed down on both sides. A route may begin at any site on the face whose depth is less than −0.8 Å, since moves along the face are taken to be easier. A lower state or route may exist, and a hop this near the face needn't have the bulk's barrier. Last, as a test, each buried state with a film atom over 0.6 Å off its clean site was shaken at random, by about 0.08 Å an atom, and relaxed again. One such shake can miss an unstable state.", "known_errors": ["Our check against measurements, mostly quoted ones, had only lone atoms in pure metals, with no halogen and only two on a lattice site. It added the interstitials' zero-point energies. For the deepest H's energy against the enthalpy of solution in the bulk, in 14 cases (H), rev-vdW-DF2 was off by a mean 0.11 eV (24% of their mean size), and by 21% in the changes between them, which met our mark. The first figure is 42% in RPBE, 52% in BEEF-vdW and 23% in r²SCAN+rVV10. For the face's state against the deepest, beside the enthalpy of segregation, in 15 cases (C, S, Si and H), rev-vdW-DF2 was off by a mean 0.29 eV (23% of their mean size), and by 56% in the changes between them, which missed our mark. The first figure is 25% in RPBE, 25% in BEEF-vdW and 30% in r²SCAN+rVV10. Those on a lattice site were off by 0.70 eV (50%) and 0.75 eV (79%), against measurements that we had marked beforehand as weak.", "For the barriers against measured ones, most of which are of diffusion in the bulk and were set beside the inner hop's, in 15 cases (C, H, N and O), rev-vdW-DF2 was off by a mean 0.24 eV (18% of their mean size), and by 34% in the changes between them, which missed our mark. The first figure is 17% in RPBE, 19% in BEEF-vdW and 19% in r²SCAN+rVV10.", "In random samples, the differences between a case's states and tops moved by a mean 0.01 eV (1% of their mean size) and at most 0.10 eV, in 174 cases, with two more k-points each way in rev-vdW-DF2. Lone atoms' formation energies then moved by a mean 0.01 eV (1% of their mean size) and at most 0.14 eV, in 171 cases. The Bader charges' grid wasn't tested.", "Our DFT code, a second code with its own datasets, differed on the energies between states and tops by a mean 0.02 eV (1% of their mean size) and at most 0.14 eV, in 122 cases, and in r²SCAN+rVV10 by a mean 0.02 eV (1% of their mean size) and at most 0.15 eV, in 122 cases. It didn't repeat the formation energies.", "On lattice sites, a larger slab moved those differences in rev-vdW-DF2 by a mean 0.11 eV (13% of their mean size) and at most 0.53 eV, in 18 cases, and the formation energies by a mean 0.09 eV (5% of their mean size) and at most 0.59 eV, in 20 cases.", "Between the atoms, a larger slab moved those differences in rev-vdW-DF2 by a mean 0.08 eV (4% of their mean size) and at most 0.37 eV, in 9 cases, and the formation energies by a mean 0.05 eV (4% of their mean size) and at most 0.20 eV, in 9 cases.", "With three times the starts, on the same potential, 1 of 119 states and 1 of 15 tops were new or over 0.05 eV lower."], "states": {"on the face": {"formation_energy_eV": {"from": "BH3 less 3/2 H2, in the gas", "rev-vdW-DF2": -0.21, "RPBE": -0.03, "BEEF-vdW": -0.07, "r²SCAN+rVV10": -0.3, "range": "0.27 eV, 177% of their mean size", "signs": "too near zero to tell"}, "in_rev-vdW-DF2": {"depth_Å": -1.27, "height_over_the_clean_face's_outermost_atoms_Å": 0.93, "nearest_neighbours_Å": {"Si": [1.91, 1.91], "Co": [1.99, 1.99]}, "bader_charge_e": -1.13, "largest_move_of_a_film_atom_Å": 0.36, "strain_energy_of_the_film_without_its_guests_on_the_structures_mesh_eV": 0.42, "wavenumbers_cm-1": "468 500 786", "it_and_its_neighbours_Å": "B 0.00 0.00 0.93; Si 0.97 1.38 0.03; Si -0.97 -1.37 0.03; Co 1.46 -1.04 0.07; Co -1.47 1.04 0.07"}}, "shallow": {"formation_energy_eV": {"from": "BH3 less 3/2 H2, in the gas", "rev-vdW-DF2": -0.2, "RPBE": 0.07, "BEEF-vdW": -0.01, "r²SCAN+rVV10": -0.11, "range": "0.27 eV, of values near zero", "signs": "differ"}, "energy_over_that_on_the_face_eV": {"rev-vdW-DF2": 0.01, "RPBE": 0.1, "BEEF-vdW": 0.07, "r²SCAN+rVV10": 0.2, "range": "0.19 eV, of values near zero", "signs": "too near zero to tell"}, "in_rev-vdW-DF2": {"depth_Å": 0.58, "height_over_the_clean_face's_outermost_atoms_Å": -0.61, "nearest_neighbours_Å": {"Co": [1.99, 2.05, 2.09], "Si": [2.04, 2.22, 2.3]}, "bader_charge_e": -0.58, "largest_move_of_a_film_atom_Å": 1.31, "strain_energy_of_the_film_without_its_guests_on_the_structures_mesh_eV": 1.24, "wavenumbers_cm-1": "376 432 599", "it_and_its_neighbours_Å": "B 0.00 0.00 -0.61; Co 1.88 -0.28 -0.05; Si -1.31 -0.55 0.85; Co -1.13 -1.29 -1.73; Co -1.16 1.63 -0.01; Si 1.17 -1.40 -1.89; Si 1.16 1.91 -0.06"}}, "deep": {"formation_energy_eV": {"from": "BH3 less 3/2 H2, in the gas", "rev-vdW-DF2": 0.54, "RPBE": 0.75, "BEEF-vdW": 0.68, "r²SCAN+rVV10": 0.72, "range": "0.21 eV, 31% of their mean size", "signs": "agree"}, "energy_over_that_on_the_face_eV": {"rev-vdW-DF2": 0.75, "RPBE": 0.77, "BEEF-vdW": 0.75, "r²SCAN+rVV10": 1.02, "range": "0.27 eV, 33% of their mean size", "signs": "agree"}, "in_rev-vdW-DF2": {"depth_Å": 2.28, "height_over_the_clean_face's_outermost_atoms_Å": -2.72, "nearest_neighbours_Å": {"Co": [1.98, 2.09, 2.09], "Si": [1.99, 2.21, 2.21]}, "bader_charge_e": -0.69, "largest_move_of_a_film_atom_Å": 1.11, "strain_energy_of_the_film_without_its_guests_on_the_structures_mesh_eV": 1.83, "wavenumbers_cm-1": "401 449 664", "it_and_its_neighbours_Å": "B 0.00 0.00 -2.72; Co -0.95 -1.35 -3.81; Si -0.18 -0.25 -0.76; Co 1.90 -0.22 -1.90; Co -0.85 1.72 -1.90; Si 1.36 -1.35 -3.82; Si -1.73 0.83 -3.82"}}}, "barriers": {"rates": "By transition-state theory for one atom, at kT/h over the highest in free energy of the top and the two states, with no tunnelling or count of equivalent paths. Only that atom vibrates, harmonically and as in rev-vdW-DF2, with modes under 50 cm⁻¹ raised to that. At a top it has the two modes across its own motion.", "°C": [200, 300, 400], "from the face to the shallow state": {"route": "PET-MAD's route has 1 saddle. DFT tried the tops of 2 routes.", "inward": {"barrier_eV": {"rev-vdW-DF2": 0.39, "RPBE": 0.42, "BEEF-vdW": 0.41, "r²SCAN+rVV10": 0.56, "range": "0.17 eV, 38% of their mean size"}, "rev-vdW-DF2_zero_point_change_to_the_top_eV": -0.03, "rev-vdW-DF2_prefactor_at_300_°C_per_s": "8.6e+12", "log10_rate_constant_per_s": {"rev-vdW-DF2": [9.1, 9.8, 10.3], "RPBE": [8.7, 9.5, 10.1], "BEEF-vdW": [8.9, 9.6, 10.2], "r²SCAN+rVV10": [7.3, 8.3, 9.0], "range": [1.8, 1.5, 1.3]}}, "outward": {"barrier_eV": {"rev-vdW-DF2": 0.39, "RPBE": 0.32, "BEEF-vdW": 0.34, "r²SCAN+rVV10": 0.36, "range": "0.07 eV, 20% of their mean size"}, "rev-vdW-DF2_zero_point_change_to_the_top_eV": -0.01, "rev-vdW-DF2_prefactor_at_300_°C_per_s": "6.4e+12", "log10_rate_constant_per_s": {"rev-vdW-DF2": [8.8, 9.5, 10.0], "RPBE": [9.5, 10.1, 10.5], "BEEF-vdW": [9.2, 9.9, 10.3], "r²SCAN+rVV10": [9.0, 9.7, 10.2], "range": [0.7, 0.6, 0.5]}}, "top_in_rev-vdW-DF2": {"depth_Å": -0.38, "height_over_the_clean_face's_outermost_atoms_Å": 0.15, "nearest_neighbours_Å": {"Co": [1.89, 2.12], "Si": [1.96, 2.02]}, "bader_charge_e": -0.82, "largest_move_of_a_film_atom_Å": 1.17, "strain_energy_of_the_film_without_its_guests_on_the_structures_mesh_eV": 1.48, "wavenumbers_cm-1": "487 723", "it_and_its_neighbours_Å": "B 0.00 0.00 0.15; Co 1.77 -0.67 0.03; Si -1.79 -0.69 0.56; Si 0.86 1.82 0.02; Co -1.49 1.50 -0.05"}, "minima_on_its_two_sides_in_rev-vdW-DF2": {"outer": {"is": "on the face", "depth_Å": -1.26, "eV_against_the_top_on_the_structures_mesh": -0.48}, "inner": {"is": "shallow", "depth_Å": 0.58, "eV_against_the_top_on_the_structures_mesh": -0.39}}}, "from the shallow state to the deep state": {"route": "PET-MAD's route has 4 saddles, of which DFT tried the highest 3. DFT tried the tops of 3 routes.", "inward": {"barrier_eV": {"rev-vdW-DF2": 1.57, "RPBE": 1.53, "BEEF-vdW": 1.55, "r²SCAN+rVV10": 1.75, "range": "0.22 eV, 14% of their mean size"}, "rev-vdW-DF2_zero_point_change_to_the_top_eV": -0.02, "rev-vdW-DF2_prefactor_at_300_°C_per_s": "7.1e+12", "log10_rate_constant_per_s": {"rev-vdW-DF2": [-3.6, -0.7, 1.3], "RPBE": [-3.2, -0.4, 1.6], "BEEF-vdW": [-3.4, -0.6, 1.5], "r²SCAN+rVV10": [-5.6, -2.4, -0.1], "range": [2.4, 2.0, 1.7]}}, "outward": {"no_single_barrier_or_rate": "In rev-vdW-DF2 on the structures' mesh, the route passes a minimum 0.65 eV under this state, at a depth of 2.0 Å, from which it has to climb 1.49 eV. That minimum would hold the atom, and the top's height wouldn't give the time that this way takes.", "top_over_this_state_eV": {"rev-vdW-DF2": 0.83, "RPBE": 0.85, "BEEF-vdW": 0.86, "r²SCAN+rVV10": 0.92, "range": "0.09 eV, 10% of their mean size"}}, "top_in_rev-vdW-DF2": {"depth_Å": 1.87, "height_over_the_clean_face's_outermost_atoms_Å": -2.07, "nearest_neighbours_Å": {"Si": [1.95, 2.17, 2.21], "Co": [1.97, 2.11, 2.14]}, "bader_charge_e": -0.69, "largest_move_of_a_film_atom_Å": 0.98, "strain_energy_of_the_film_without_its_guests_on_the_structures_mesh_eV": 2.1, "wavenumbers_cm-1": "420 665", "it_and_its_neighbours_Å": "B 0.00 0.00 -2.07; Si -0.27 1.75 -1.26; Co -0.97 -0.13 -3.78; Co 1.83 1.04 -1.90; Co -0.94 0.01 -0.14; Si -1.83 -1.15 -1.88; Si 1.33 -0.09 -3.83"}, "minima_on_its_two_sides_in_rev-vdW-DF2": {"outer": {"is": "shallow", "depth_Å": 1.56, "eV_against_the_top_on_the_structures_mesh": -0.32}, "inner": {"is": "with one of the film's atoms moved by over 1.5 Å", "depth_Å": 1.99, "eV_against_the_top_on_the_structures_mesh": -1.48}}}}, "doubts": ["Some of these results are doubtful; see the notes after them."], "notes_on_the_results": {"doubts": ["The shallow state has one of the film's atoms 1.3 Å off its site, so its energy includes that rearrangement.", "The top before the deep state may be too high, as another route couldn't be settled in DFT. Its proposed saddle didn't converge."]}, "run_times": ["rev-vdW-DF2 single points on a crystal at several volumes in VASP (3 atoms): 390 s on 16 vCPUs (AMD EPYC).", "RPBE single points on a crystal at several volumes in VASP (3 atoms): 37 s on 16 vCPUs (AMD EPYC).", "BEEF-vdW single points on a crystal at several volumes in VASP (3 atoms): 445 s on 16 vCPUs (AMD EPYC).", "r²SCAN+rVV10 single points on a crystal at several volumes in VASP (3 atoms): 148 s on 16 vCPUs (AMD EPYC).", "a search with the learned potential PET-MAD, 6 runs (72 to 73 atoms): 15 to 8,721 s each on 16 vCPUs (AMD EPYC, Intel Xeon).", "rev-vdW-DF2 relaxation of a slab in VASP, with the learned potential PET-MAD choosing the steps, 14 runs (72 to 73 atoms): 207 to 822 s each on 16 vCPUs (AMD EPYC, Intel Xeon).", "rev-vdW-DF2 single point on a slab in VASP, with Bader's charges by critic2, 7 runs (72 to 73 atoms): 397 to 645 s each on 16 vCPUs (AMD EPYC, Intel Xeon).", "RPBE, BEEF-vdW and r²SCAN+rVV10 single points on a slab in VASP, 6 runs (72 to 73 atoms): 2,186 to 4,595 s each on 16 vCPUs (AMD EPYC, Intel Xeon).", "rev-vdW-DF2 test for spin in VASP (72 atoms): 1,066 s on 16 vCPUs (AMD EPYC).", "rev-vdW-DF2 test for spin, force constants of a guest, and single point without it in VASP, 5 runs (73 atoms): 915 to 1,559 s each on 16 vCPUs (AMD EPYC, Intel Xeon).", "rev-vdW-DF2 search for a saddle in VASP, with the learned potential PET-MAD choosing the steps, 7 runs (73 atoms): 681 to 1,496 s each on 16 vCPUs (AMD EPYC, Intel Xeon).", "rev-vdW-DF2 relaxations from a saddle's two sides in VASP, with the learned potential PET-MAD choosing the steps, 3 runs (73 atoms): 925 to 2,219 s each on 16 vCPUs (AMD EPYC).", "rev-vdW-DF2 band between two minima in VASP, with the learned potential PET-MAD choosing the steps (73 atoms): 4,047 s on 32 vCPUs (AMD EPYC).", "rev-vdW-DF2 relaxation of a molecule, and its single points in four functionals, in VASP, 2 runs (2 to 4 atoms): 132 to 462 s each on 16 vCPUs (AMD EPYC)."]}